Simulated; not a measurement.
{"formula": "Ti6MoCo5", "space_group": "Cmmm", "property": "magnetocrystalline anisotropy and orbital moments", "method": {"name": "r²SCAN with spin–orbit coupling, in the projected form, by second variation, summed by tetrahedra", "program": "dft", "known_error": "On 20 ferromagnetic metals in our tests, given their measured structures and orders, it had the measured easy direction for 16 and the anisotropy constant within a factor of two for 10, but another order can reverse its sign. r²SCAN has no unique form for spins that can tilt. On 60 random magnets with small cells, in the DFT code but with smearing, older PAW data and coarser k-meshes, the spin–orbit part in its multicollinear form, which we trust less, differed from the projected form's by a median of 21%, and had the other sign for 6. In the projected form, second variation came within 10% of self-consistent runs for 56 of the 58 of those that had both."}, "notes": ["The anisotropy is for 0 K, and includes the dipolar energy. We haven't tested the orbital moments against measurements.", "An element's sites are numbered as they come in the structure.", "The remaining notes are on the crystal's structure and ground state.", "r²SCAN puts the magnetic metals Cr, Fe and Co too low in energy beside many of their compounds, so one that has been made can seem unstable, most of all where that element is among its competing phases.", "r²SCAN can give a metal moments that are too large, or that the real one lacks, and can choose the wrong order."], "caution": "Some of these results are doubtful; see the notes after them.", "values": {"anisotropy_constant_MJ_per_m3": 0.014, "anisotropy_energy_meV_per_magnetic_atom": 0.0028, "easy_axis": "b", "hard_axis": "c", "direction_is_clear_of_the_k_point_error": false, "spin_magnetisation_T": 0.22, "orbital_moments_μB": {"spins along b": {"Ti1": -0.01, "Ti2": -0.013, "Co1": 0.041, "Co2": 0.043, "Co3": 0.042}, "spins along a": {"Ti1": -0.013, "Ti2": -0.011, "Co1": 0.042, "Co2": 0.043, "Co3": 0.042}}}, "structure": {"cell": {"a": 4.266, "b": 12.786, "c": 6.02}, "sites": [["Ti", "4k", 0, 0, 0.2532], ["Ti", "8n", 0, 0.3321, 0.2512], ["Mo", "2b", 0.5, 0, 0], ["Co", "2c", 0.5, 0, 0.5], ["Co", "4i", 0, 0.1694, 0], ["Co", "4j", 0, 0.1671, 0.5]], "relaxed_in": "r²SCAN", "starting_structure": "a guess, made by putting other elements into a known structure and scaling its cell"}, "ground_state": {"method": "r²SCAN", "program": "dft", "energy_above_hull_meV_per_atom": 10, "magnetic_order": "ferromagnetic"}, "notes_on_the_results": {"notes": ["Spin–orbit coupling is added to the collinear state by second variation. In r²SCAN the spin moments within atomic spheres are Ti1 −0.28, Ti2 −0.33, Mo 0.06, Co1 1.24, Co2 1.28, Co3 1.36 μB. The magnetic atoms are taken to be those of Co1, Co2 and Co3.", "The easiest direction comes out as b. Spins along a cost 0.0028 meV per magnetic atom more, and along c, the hardest, 0.0101. The barrier between the first two is K = 0.0136 MJ/m³, to within about 0.0103 from the k-points and how they are summed. K is too near its error, so which direction is easier isn't settled.", "In meV per magnetic atom, the energy along a less that along b is made of +0.0023 from spin–orbit coupling in second variation with smearing, +0.0008 from removing the smearing and −0.0003 from the dipolar fields between the atoms (without a sample's shape). Half the change in each element's spin–orbit energy is Ti +0.0001, Mo +0.0017, Co +0.0005. That splits what two elements cause together equally between them, and would add up to the first part if second order were exact.", "Orbital moments are means over a site's atoms, projected on orthogonalised (Löwdin) atomic orbitals, in second variation, and positive where parallel to the atom's spin.", "The anisotropy field 2|K|/M would be 0.154 T and the hardness 0.59, but no field, magnetic hardness or energy product is given as a value, since K's sign isn't settled.", "The dipolar part is summed over the spin density of the run without spin–orbit coupling. It leaves out each atom's field on itself, taking an atom to be all the points that lie nearest to it.", "In its projected form, r²SCAN sees the spin density only along the direction that is being tested, so a tilt of the spins away from that direction has no exchange field.", "The finest k-mesh has 2,400 points. The directions' energies are summed on it by tetrahedra, which have no smearing but converge more slowly with the k-mesh. The density, the spin and orbital moments and the elements' shares have a Gaussian smearing of 0.1 eV. The PAW data and the cutoff, of 561 eV, are the defaults of the DFT code."]}, "run_times": {"this_property": ["r²SCAN single point (12 atoms, 300 k-points, spin-polarised): 23 s on 8 vCPUs (Intel Xeon).", "NumPy and SciPy, dipolar sum over the spin density: 4 s on 8 vCPUs (Intel Xeon).", "r²SCAN single point with force-theorem magnetic anisotropy, continued from the converged state (12 atoms, 300 k-points, 2,400-point k-mesh for the non-self-consistent bands, spin-polarised): 4.6 min on 8 vCPUs (Intel Xeon).", "Together these used 41 vCPU-minutes."]}}